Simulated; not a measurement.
{"formula": "Y(HCO2)3", "space_group": "R3m", "property": "Bader charges", "method": {"name": "r²SCAN, with Bader's analysis of the density", "program": "our DFT code", "known_error": "In our tests on over 100 crystals, our DFT code's and VASP's mean charges of an element differed by 0.01 e in the median, and by about 0.3 e at most, in perchlorates, where our DFT code's match a calculation with all the electrons."}, "notes": ["A Bader charge is not an oxidation state: in a salt it's usually smaller, and in an alloy it also counts how the atoms share the space.", "Our own script averages the atoms' charges, and gives any maximum of the density on a bond between two like atoms of a non-metal or metalloid to those atoms.", "The remaining notes are on the crystal's structure and ground state.", "The gap in r²SCAN is typically 20 to 30% too narrow, by our tests."], "values": {"mean_charges_e": {"Y": 2.37, "H": 0.14, "C": 1.67, "O": -1.3}, "mean_basin_volumes_Å3": {"Y": 12.5, "H": 4.2, "C": 5.7, "O": 13.5}}, "structure": {"cell": {"a": 10.361, "c": 3.963}, "sites": [["Y", "3a", 0, 0, 0], ["H", "9b", 0.1612, 0.8388, 0.4754], ["C", "9b", 0.1796, 0.8204, 0.2119], ["O", "9b", 0.1315, 0.8685, 0.9831], ["O", "9b", 0.2492, 0.7508, 0.1608]], "relaxed_in": "r²SCAN", "starting_structure": "a calculated one from the Materials Project"}, "ground_state": {"method": "r²SCAN", "program": "our DFT code", "energy_above_hull_meV_per_atom": 129, "magnetic_order": "none"}, "run_times": {"this_property": ["Our DFT code, r²SCAN single point with Bader charges (13 atoms, 432 k-points): 18 s on 4 vCPUs (AMD EPYC)."]}}